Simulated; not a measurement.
{"step": "HCOOH* → COOH* + H*", "covered_by": "O*, 12 in the cell, or 11.8 a nm²", "face": "Ru(0001)", "about": "Part of a network of reactions for the thermal atomic layer deposition of Ru on itself. The slab was cut from the crystal at rev-vdW-DF2's lattice (a = 2.711, c = 4.276 Å), and is 6.4 Å thick, with its lowest 50% of atoms held. In rev-vdW-DF2's tests of this slab with Cl, CO and an adatom, a finer k-mesh than the energies' moved an energy of adsorption by up to 0.01 eV (0.5%), a wider cell (where the site was the same) by 0.01 eV (0.6%), and more held layers by 0.07 eV (3.3%), where the percentages are of those energies' mean size.", "method": "Plane-wave PAW DFT in our DFT code. rev-vdW-DF2 made the structures and vibrations, from starts that learned potentials proposed, and r²SCAN+rVV10, optB88-vdW and RPBE are single points on those structures. optB88-vdW is close kin to rev-vdW-DF2, so their agreement shows little. RPBE has no dispersion, so it binds large fragments too weakly, to the slab and to each other. A star marks what is adsorbed. Energies are electronic, with no zero-point energy unless they say so. PET-MAD ran with D3 dispersion. The slab is Ru64, with its lowest 32 atoms held, in a cell of 1.02 nm² by 22.5 Å, with a dipole correction. Its k-mesh is 2×2 shifted for structures and 3×3 shifted for energies, which are extrapolated from a Gaussian smearing of 0.2 eV. Each energy had a search for lower electronic states. rev-vdW-DF2's also tested for a magnet, and the other methods have spin only where it found one. In a bond or a structure the slab's atoms are marked (s) and the layer's (l), and z is from the slab's highest atom under the layer alone. Atoms count as bonded within 1.22 times the sum of their covalent radii plus 0.1 Å, and hollows of different stacking aren't told apart. Wavenumbers are with the slab held still, so by the reduced mass the stretch of a bond to one of its atoms is too low, by up to about half where that atom is much the lighter. The layer is held still too, so the stretch of a heavy atom's bond to one of its light atoms can be several times too low. The layer's copies are spectators, and whatever the equation names is added to them. Every structure has that same count, which stay whole on the slab but are arranged anew, and its energy is taken against the layer alone, as its own search arranged it, which needn't be the lowest way. What is added can squeeze the spectators into the rest of a small cell, which can cost more than on a wide face at this coverage. Only a metal atom that is added, bare or in a complex, may bond to spectators, and not if one of its ligands is their like. Any other bond to one counts as another species, and so as another step. Whether such a layer would form, or last at a process's temperature, isn't tested here. Each reactant and product is at its lowest found, in a cell of its own with the whole layer.", "the_layer_alone_in_rev-vdW-DF2": {"copies_by_their_bonds": {"O to 3 Ru": 12}}, "search": "The learned potential PET-MAD began 18 scans and 40 guesses with the bonds half made, tried tops in 112 further arrangements of the spectators, and refined the lowest. DFT tried 3 of its lowest paths, and a lower one may exist. Moves between sites, of the spectators too, are taken to be faster than the step.", "known_errors": ["Against 15 barriers of small molecules on Ru, Rh, Ir and NiAl, derived from measurements (three are those of functionals that match molecular beams, one of them RPBE), the mean absolute error was 0.41 eV (46% of the mean size) in rev-vdW-DF2, 0.50 (55%) in r²SCAN+rVV10, 0.35 (39%) in optB88-vdW and 0.16 (18%) in RPBE. On average rev-vdW-DF2 put the 7 from the gas 0.56 eV (77%) too low, the 5 splittings on the surface 0.29 eV (31%) too low and the 3 recombinations 0.28 eV (22%) too high. In rev-vdW-DF2, 29 differences between them of over 0.2 eV (0.87 on average) were 58% off, and 86% had the right sign. So rev-vdW-DF2 missed our pass mark (0.2 eV and 25%, with differences under 50% off and 85% right in sign). RPBE met it. Trends between faces are barely tested. No measured case had a halogen, a precursor or a large ligand, or was on Mo or a silicide.", "That check is of clean faces. Among spectators only two values were checked, water's binding among O on Ru and CO's barrier to burning among O on Rh (with 0.44 of a layer, against the measured 0.5), and the mean absolute error was 0.18 eV (20% of the mean size) in rev-vdW-DF2, 0.33 (37%) in r²SCAN+rVV10, 0.18 (21%) in optB88-vdW and 0.27 (30%) in RPBE. These are too few for a pass.", "A lower arrangement may exist. A fragment that is no step's reactant has seldom had such a start.", "Of 161 random states and tops on covered faces, a search twice as long from another seed found one lower by over 0.1 eV for 29 (18%), by 1.12 eV at most, and only a higher one for 25. It found one for 1 of the 2 that had none.", "In 14 random cases with no spin in the narrower cells, VASP's r²SCAN+rVV10 gave the saddles' heights over their two ends within 0.008 eV of this program's on average (1.0% of their mean size), and 0.04 eV at worst."], "outcome": "The top is a saddle that was converged on DFT's forces, with a negative curvature along its mode. DFT relaxations from its two sides gave the structures before and after it. Those could stop at 0.05 eV/Å, so either may be a shelf and no true minimum.", "top_above_the_reactants_eV": {"covered": {"rev-vdW-DF2": 1.14, "r²SCAN+rVV10": 1.08, "optB88-vdW": 1.24, "RPBE": 1.38, "range": "0.30 eV, 25% of their mean size (0.16 eV without RPBE)"}, "clean": {"rev-vdW-DF2": 0.22, "r²SCAN+rVV10": 0.06, "optB88-vdW": 0.34, "RPBE": 0.55}}, "top_above_the_free_molecule_eV": {"covered": {"rev-vdW-DF2": 0.52, "r²SCAN+rVV10": 0.21, "optB88-vdW": 0.54, "RPBE": 1.52, "range": "1.31 eV, 188% of their mean size (0.33 eV without RPBE)", "signs": "agree"}, "clean": {"rev-vdW-DF2": -0.62, "r²SCAN+rVV10": -0.96, "optB88-vdW": -0.52, "RPBE": 0.36}}, "top_above_the_products_eV": {"covered": {"rev-vdW-DF2": 0.8, "r²SCAN+rVV10": 0.86, "optB88-vdW": 0.76, "RPBE": 0.77, "range": "0.10 eV, 13% of their mean size (0.10 eV without RPBE)"}, "clean": {"rev-vdW-DF2": 0.96, "r²SCAN+rVV10": 0.91, "optB88-vdW": 0.98, "RPBE": 1.09}}, "reaction_energy_eV": {"covered": {"rev-vdW-DF2": 0.34, "r²SCAN+rVV10": 0.21, "optB88-vdW": 0.48, "RPBE": 0.61, "range": "0.40 eV, 98% of their mean size (0.27 eV without RPBE)", "signs": "agree"}, "clean": {"rev-vdW-DF2": -0.73, "r²SCAN+rVV10": -0.86, "optB88-vdW": -0.64, "RPBE": -0.55}}, "rise_of_the_top_from_the_clean_face_eV": {"rev-vdW-DF2": 1.13, "r²SCAN+rVV10": 1.17, "optB88-vdW": 1.06, "RPBE": 1.16, "range": "0.11 eV, 10% of their mean size (0.11 eV without RPBE)", "signs": "agree"}, "rates": {"about": "By transition-state theory, at kT/h over the highest in free energy of the top and the two sides, with no tunnelling, diffusion or count of equivalent paths. Where two fragments meet, a constant is per site, and is to be multiplied by both coverages. The adsorbate's atoms vibrate harmonically on a rigid slab, with imaginary modes and those under 50 cm⁻¹ raised to that, which understates the entropy of what is loosely bound. They leave out the layer's own vibrations and the entropy of its arrangements.", "°C": [200, 300, 400], "forward": {"rev-vdW-DF2_zero_point_change_to_the_top_eV": -0.09, "rev-vdW-DF2_prefactor_over_the_top_at_300_°C_per_s": "4.4e+11", "log10_rate_constant_per_s": {"rev-vdW-DF2": [0.4, 2.4, 3.7], "r²SCAN+rVV10": [1.1, 2.9, 4.2], "optB88-vdW": [-0.6, 1.5, 3.0], "RPBE": [-2.1, 0.3, 2.0], "range": [3.2, 2.6, 2.2], "range_without_RPBE": [1.7, 1.4, 1.2]}}, "backward": {"rev-vdW-DF2_zero_point_change_to_the_top_eV": 0.03, "rev-vdW-DF2_prefactor_over_the_top_at_300_°C_per_s": "5.5e+12", "log10_rate_constant_per_s": {"rev-vdW-DF2": [3.9, 5.5, 6.6], "r²SCAN+rVV10": [3.2, 4.9, 6.1], "optB88-vdW": [4.4, 5.8, 6.9], "RPBE": [4.2, 5.7, 6.8], "range": [1.2, 0.9, 0.8], "range_without_RPBE": [1.2, 0.9, 0.8]}}, "from_the_gas": {"about": "Of an ideal gas that is trapped at every collision, and then either leaves or takes this step, on 15 sites a nm². It assumes a free way to where the path begins, which may be a ready hole in the layer, so the real chance may be orders of magnitude lower.", "collisions_per_site_and_s_at_10_Pa": [12000.0, 11000.0, 10000.0], "log10_chance_per_collision_if_the_way_in_is_free": {"rev-vdW-DF2": [-10.1, -9.2, -8.4], "r²SCAN+rVV10": [-6.8, -6.4, -6.1], "optB88-vdW": [-10.4, -9.4, -8.6], "RPBE": [-20.8, -18.0, -15.9], "range": [14.0, 11.6, 9.8], "range_without_RPBE": [3.6, 3.0, 2.5]}}}, "in_rev-vdW-DF2": {"apart": {"HCOOH*": "O to 1 Ru", "H*": "H to 3 Ru", "COOH*": "O to 1 Ru; C to 1 Ru"}, "along_the_path": {"before": {"eV_against_the_top_on_the_structures_mesh": -0.68, "parting_C2–H3_Å": 1.1, "bonded": "O to 1 Ru"}, "top": {"eV_against_the_top_on_the_structures_mesh": 0.0, "parting_C2–H3_Å": 1.24, "bonded": "O to 1 Ru; C to 1 Ru; H to 1 Ru"}, "after": {"eV_against_the_top_on_the_structures_mesh": -0.69, "parting_C2–H3_Å": 2.36, "bonded": "O to 1 Ru; C to 1 Ru; H to 3 Ru"}}, "at_the_top": {"bonds_to_the_slab_Å": {"O1–Ru(s)": [2.16], "C2–Ru(s)": [2.31], "H3–Ru(s)": [1.81]}, "own_bonds_Å": {"O1–C2": 1.25, "C2–H3": 1.24, "C2–O4": 1.31, "O4–H5": 0.99}, "bader_charge_e": -0.04, "bader_charges_e": {"O1": -1.06, "C2": 1.41, "H3": 0.04, "O4": -1.05, "H5": 0.62}, "work_function_eV": {"the_layer_alone": 6.48, "with_it": 6.03}, "wavenumbers_cm-1": "193i 99 146 199 276 340 629 684 998 1074 1265 1295 1544 1598 3346", "to_the_nearest_spectators_Å": ["H5–O(l) 1.91", "O4–O(l) 3.04", "H3–O(l) 3.05"], "structure_Å": "O1 0.00 0.00 2.02; C2 -0.70 1.03 2.09; H3 -0.21 2.07 1.63; O4 -1.54 1.23 3.08; H5 -2.08 2.04 2.87; Ru(s) 0.16 -0.19 -0.13; Ru(s) -1.12 2.08 0.07; O(l) -2.52 2.89 1.21; O(l) -3.84 0.55 1.21; O(l) 2.72 2.83 1.22"}}, "notes": ["In RPBE the reactant lies above the free molecule at this structure, so barriers and rates from that state mean little there."], "run_times": ["a search for a fragment's layers with the learned potential PET-MAD (82 atoms): 707 s on 16 vCPUs (AMD EPYC).", "anneals by molecular dynamics, and relaxations with a learned potential, and not DFT (76 atoms): 113 s on one shared H100.", "relaxations with a learned potential, and not DFT (76 atoms): 1 s on one shared H100.", "rev-vdW-DF2 relaxation of a slab in our DFT code, 4 runs (76 atoms): 34 to 38 s each on 16 vCPUs (AMD EPYC).", "rev-vdW-DF2 single point on a slab in our DFT code, with a search for lower electronic states, 3 runs (76 to 81 atoms): 17 to 250 s each on 16 vCPUs (AMD EPYC).", "a search for a fragment's poses with the learned potential PET-MAD (69 atoms): 489 s on 16 vCPUs (AMD EPYC).", "a search for a step's saddles with the learned potential PET-MAD, 2 runs (69 to 81 atoms): 1,290 to 1,726 s each on 16 vCPUs (AMD EPYC).", "a search for a fragment's poses among spectators with the learned potential PET-MAD (81 atoms): 349 s on 16 vCPUs (Intel Xeon).", "rev-vdW-DF2 search for a saddle and its ends in our DFT code, with the learned potential PET-MAD choosing the steps (81 atoms): 2,394 s on 16 vCPUs (Intel Xeon).", "r²SCAN+rVV10 single point on a slab in our DFT code, with a search for lower electronic states, 2 runs (76 to 81 atoms): 132 to 279 s each on 16 vCPUs (AMD EPYC, Intel Xeon).", "optB88-vdW single point on a slab in our DFT code, with a search for lower electronic states, 2 runs (76 to 81 atoms): 44 to 65 s each on 16 vCPUs (AMD EPYC).", "RPBE single point on a slab in our DFT code, with a search for lower electronic states, 2 runs (76 to 81 atoms): 33 to 49 s each on 16 vCPUs (AMD EPYC).", "rev-vdW-DF2 force constants of an adsorbate by finite differences in our DFT code (81 atoms): 427 s on 16 vCPUs (AMD EPYC)."]}